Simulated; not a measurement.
{"formula": "Tl3GaTh2Te6", "space_group": "C2/m", "property": "electric field gradients and quadrupole couplings", "method": {"name": "r²SCAN+rVV10", "program": "dft", "known_error": "In our tests on 74 crystals, 83 quadrupole couplings of various elements lay typically 10% from the measured ones, and within 25% four times in five, though small ones can be far off."}, "notes": ["The gradients are for atoms at rest. Vzz is the tensor's principal value of largest size. A coupling is the size of eQVzz/h, for the isotope's tabulated quadrupole moment Q (Stone, IAEA, INDC(NDS)-0833, 2021). A site's number counts its element's sites in the structure's order.", "Spin–orbit coupling is left out, which can move the gradients at and beside Tl, Th and Te. In our tests it moved some heavy elements' by next to nothing, and Bi's in Bi₂Se₃ by over half.", "We haven't compared a gradient at Tl1, Tl2 and Th with measurement, so the known error doesn't cover it."], "caution": "Some of these results are doubtful; see the notes after them.", "values": {"sites": {"Tl1": {"Vzz_1e21_V_per_m2": 12.4, "asymmetry": 0.32}, "Tl2": {"Vzz_1e21_V_per_m2": -8.01, "asymmetry": 0.32}, "Ga": {"Vzz_1e21_V_per_m2": 2.0, "asymmetry": 0.02, "Vzz_axis": "towards a neighbouring Te", "isotope": "69Ga", "quadrupole_coupling_size_MHz": 8.25, "highest_NQR_line_MHz": 4.13}, "Th": {"Vzz_1e21_V_per_m2": -7.39, "asymmetry": 0.7, "isotope": "229Th", "quadrupole_coupling_size_MHz": 556, "highest_NQR_line_MHz": 154}, "Te1": {"Vzz_1e21_V_per_m2": 3.94, "asymmetry": 0.99}, "Te2": {"Vzz_1e21_V_per_m2": 4.33, "asymmetry": 0.65}, "Te3": {"Vzz_1e21_V_per_m2": -11.8, "asymmetry": 0.15}}}, "structure": {"cell": {"a": 20.602, "b": 4.542, "c": 9.586, "beta": 106.72}, "sites": [["Tl", "2a", 0, 0, 0], ["Tl", "4i", 0.3418, 0, 0.6667], ["Ga", "2c", 0, 0, 0.5], ["Th", "4i", 0.338, 0, 0.1742], ["Te", "4i", 0.1641, 0, 0.6034], ["Te", "4i", 0.1739, 0, 0.0654], ["Te", "4i", 0.4888, 0, 0.2608]], "relaxed_in": "r²SCAN+rVV10", "starting_structure": "a calculated one from the Alexandria database"}, "ground_state": {"method": "r²SCAN+rVV10", "program": "dft", "energy_above_hull_meV_per_atom": 73, "magnetic_order": "none"}, "notes_on_the_results": {"notes": ["By Löwdin's projections, Ga's p orbital along the axis of Vzz holds 0.41 electrons, and the two across it 0.45 each on average. These counts move charge from anions to cations, so they compare only between sites with like neighbours, and to about 0.03 electron. In our tests an imbalance of under 0.2 electron followed the gradient poorly.", "Where the asymmetry is near 1, Vzz's sign and axis say little.", "The remaining notes are on the crystal's structure and ground state.", "In r²SCAN+rVV10, a gap as narrow as this crystal's is often half the real one, or less."]}, "run_times": {"this_property": ["r²SCAN+rVV10 single point with electric field gradients (12 atoms, 96 k-points): 22 s on 16 vCPUs (Intel Xeon).", "r²SCAN+rVV10 single point (12 atoms, 96 k-points): 20 s on 16 vCPUs (Intel Xeon).", "Together these used 11 vCPU-minutes."]}}